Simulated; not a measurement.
{"formula": "Mg5ZnO6", "space_group": "C2/m", "property": "core-level binding energy in X-ray photoemission", "of": {"line": "O 1s"}, "method": {"name": "HSE06 without the valence electrons' spin–orbit coupling, with a core electron taken out of one atom in a supercell of 60 atoms, and the valence electrons relaxed (ΔSCF)", "program": "dft", "known_error": "In our tests without moments, this calculation in HSE06 missed 25 measured lines of B to Ti by 0.45 eV on average, mostly on the low side."}, "notes": ["The hole leaves the supercell charged. The DFT code adds 0.77 eV for its periodic images, with the electrons' permittivity of 3.2 that it gives in r²SCAN.", "Counted from the valence band's top, an energy tells as much of that top as of the atom's charge, and a spectrum that is counted from the Fermi level would lie higher.", "The sites of O are numbered as the structure lists them, and a value without a site is the mean over its atoms.", "The energies are the calculation's own, with no measured line to set their scale. In the supercell, the DFT code's search for a lower state of the electrons was off. Satellites, vibrations and surfaces are left out.", "The remaining notes are on the crystal's structure and ground state.", "The gap in r²SCAN is typically 20 to 30% too narrow, by our tests."], "structure": {"cell": {"a": 5.164, "b": 8.94, "c": 5.163, "beta": 109.51}, "sites": [["Mg", "2a", 0, 0, 0], ["Mg", "4g", 0, 0.3346, 0], ["Mg", "4h", 0, 0.1669, 0.5], ["Zn", "2d", 0, 0.5, 0.5], ["O", "4i", 0.2467, 0, 0.7535], ["O", "8j", 0.2472, 0.1687, 0.2479]], "relaxed_in": "r²SCAN", "starting_structure": "a calculated one from the Alexandria database"}, "values": {"binding_energy_from_the_valence_band_top_eV": 526.93, "binding_energy_from_the_valence_band_top_by_site_eV": {"O1": 526.97, "O2": 526.92}, "counted_from": "the valence band's top"}, "ground_state": {"method": "r²SCAN", "program": "dft", "energy_above_hull_meV_per_atom": 15, "magnetic_order": "none"}, "notes_on_the_results": {"notes": ["The same calculation in plain r²SCAN gives a mean of 528.51 eV. Part of that difference is the core's own, and alike in all of the element's crystals.", "The energies include +0.12 eV, by which a finer search of the k-points moves their zero in the ground state's own functional."]}, "run_times": {"this_property": ["HSE06 single point (12 atoms, 45 k-points): 7 s on 16 vCPUs (AMD EPYC).", "r²SCAN DFPT permittivity and Born charges with their ground state (12 atoms, 84 k-points, further k-points of its own for the field's response): 10 s on 16 vCPUs (AMD EPYC).", "pydefect, image-charge correction: 2 s on 4 vCPUs (Intel Xeon).", "HSE06 ΔSCF core-level binding energy from a ground state and a spin-polarised core-hole run, 2 runs (60 atoms, 9 k-points): 7.4 to 16 min each on 16 vCPUs.", "r²SCAN single point (12 atoms, 45 k-points): 7 s on 4 vCPUs (Intel Xeon).", "r²SCAN ΔSCF core-level binding energy from a ground state and a spin-polarised core-hole run, 2 runs (60 atoms, 9 k-points): 71 to 72 s each on 16 vCPUs (Intel Xeon).", "Together these used 6.9 vCPU-hours."]}}